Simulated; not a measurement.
{"formula": "CrGe2F6", "space_group": "C2/c", "property": "lattice thermal conductivity", "of": {"temperature_K": 300}, "method": {"name": "harmonic phonons by finite displacements in r²SCAN+U+rVV10", "program": "Our DFT code for the forces and phonopy 4.13 for the interpolation, with our own scripts for the force constants and sums", "known_error": "In our tests of r²SCAN, 11 of 136 crystals with a measured structure had an imaginary mode, and in 7 crystals whose lowest mode was at 20i to 73i cm⁻¹, VASP's lay within 9 cm⁻¹ of it."}, "notes": ["Wavevectors q are in the reciprocal axes of the conventional cell. After ≡ comes the shortest equivalent one.", "The remaining notes are on the crystal's structure and ground state.", "In our tests on five chlorides and bromides, the gap in r²SCAN with a U was up to 1.5 eV too narrow. We have tested no fluoride, whose gap may be several eV too narrow.", "r²SCAN+U+rVV10 can choose the wrong magnetic order, or give one to a crystal that really has none."], "caution": "The crystal's structure or ground state is in some doubt; see the notes after the results.", "structure": {"cell": {"a": 10.128, "b": 12.084, "c": 5.522, "beta": 119.03}, "sites": [["Cr", "4e", 0, 0.0907, 0.25], ["Ge", "8f", 0.175, 0.3829, 0.6702], ["F", "8f", 0.1126, 0.0788, 0.0401], ["F", "8f", 0.1415, 0.4806, 0.0147], ["F", "8f", 0.2066, 0.1424, 0.5223]], "relaxed_in": "r²SCAN+U+rVV10 (U = 1 eV on Cr)", "starting_structure": "a calculated one from the Alexandria database"}, "values": {"conductivity_W_per_m_K": null}, "ground_state": {"method": "r²SCAN+U+rVV10", "program": "our DFT code", "energy_above_hull_meV_per_atom": 202, "magnetic_order": "antiferromagnetic"}, "notes_on_the_results": {"notes": ["No conductivity was calculated, since the Boltzmann equation needs every phonon to be real.", "There are imaginary modes at 1 of the 6 wavevectors that were calculated. The lowest calculated mode is 21i cm⁻¹ at the zone-boundary point q = (1, 0, 0) ≡ (0, 1, 0). It has 47% of its kinetic energy on Ge, 37% on F and 16% on Cr. So the crystal would probably distort at 0 K, unless zero-point motion prevents it. Heat can make such a structure stable, which harmonic phonons can't show.", "The remaining notes are on the crystal's structure and ground state.", "Another structure of this formula, one from Alexandria in space group P-1, lies 71 meV per atom below the crystal."]}, "run_times": {"this_property": ["Our DFT code, r²SCAN+U+rVV10 single point, 125 runs (spin-polarised): from 22 s (36 atoms, 32 k-points) to 78 s (72 atoms, 16 k-points) on 16 vCPUs (AMD EPYC), summing to 1.8 h.", "Our DFT code, PBEsol+U single point, 2 runs (36 atoms, 16 k-points, spin-polarised): 31 to 33 s each on 4 vCPUs (AMD EPYC).", "Our DFT code, PBEsol+U search for the lowest filling of the orbitals (36 atoms, 6 k-points, spin-polarised, light settings): 20 s on 4 vCPUs (AMD EPYC).", "Our DFT code, PBEsol+U relaxation, 2 runs (36 atoms, spin-polarised): 36 s (60 k-points, 2 steps) and 45 s (16 k-points, 12 steps) on 16 vCPUs (AMD EPYC).", "Our DFT code, PBEsol+U single point with band energies, 2 runs (36 atoms, 60 k-points, spin-polarised): 49 s (bands at 21 k-points) and 72 s (bands at 63 k-points) on 16 vCPUs (AMD EPYC).", "Our DFT code, PBEsol+U DFPT permittivity and Born charges with their ground state (36 atoms, 36 k-points, further k-points of its own for the field's response, spin-polarised): 2.4 min on 16 vCPUs (AMD EPYC).", "phonopy, phonon spectrum and thermal properties from given force constants (18 atoms): 6 s on 4 vCPUs (AMD EPYC).", "phonopy, phonon density of states from given force constants (18 atoms): 3 s on 4 vCPUs (AMD EPYC).", "Together these used 30 vCPU-hours."]}}